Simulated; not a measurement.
{"formula": "Rb2NaSbCl6", "space_group": "Fm-3m", "property": "Bader charges", "method": {"name": "r²SCAN+rVV10, with Bader's analysis of the density", "program": "our DFT code", "known_error": "In our tests on over 100 crystals, our DFT code's and VASP's mean charges of an element differed by 0.01 e in the median, and by about 0.3 e at most, in perchlorates, where our DFT code's match a calculation with all the electrons."}, "notes": ["A Bader charge is not an oxidation state: in a salt it's usually smaller, and in an alloy it also counts how the atoms share the space.", "Our own script averages the atoms' charges, and gives any maximum of the density on a bond between two like atoms of a non-metal or metalloid to those atoms.", "The values leave out spin–orbit coupling.", "The remaining notes are on the crystal's structure and ground state.", "The gap of a halide in r²SCAN+rVV10 is typically 25 to 35% too narrow, by our tests."], "structure": {"cell": {"a": 10.58}, "sites": [["Rb", "8c", 0.25, 0.25, 0.25], ["Na", "4a", 0, 0, 0], ["Sb", "4b", 0.5, 0.5, 0.5], ["Cl", "24e", 0.2517, 0, 0]], "relaxed_in": "r²SCAN+rVV10", "starting_structure": "a calculated one from the Materials Project"}, "values": {"mean_charges_e": {"Rb": 0.9, "Na": 0.87, "Sb": 1.73, "Cl": -0.73}, "mean_basin_volumes_Å3": {"Rb": 31.3, "Na": 8.3, "Sb": 17.6, "Cl": 34.5}}, "ground_state": {"method": "r²SCAN+rVV10", "program": "our DFT code", "energy_above_hull_meV_per_atom": 29, "magnetic_order": "none"}, "notes_on_the_results": {"notes": ["The remaining notes are on the crystal's structure and ground state.", "Another structure of this formula, one from Alexandria in space group P2_1/c, lies 19 meV per atom below the crystal."]}, "run_times": {"this_property": ["Our DFT code, r²SCAN+rVV10 single point with Bader charges (10 atoms, 5×5×5 k-mesh): 27 s on 4 vCPUs (Intel Xeon)."]}}